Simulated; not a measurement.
{"formula": "C12H13O9Rb", "space_group": "P-1", "property": "band gap under pressure", "method": {"name": "r²SCAN+rVV10, from cells of slightly less and more volume with the shape and atoms relaxed, at 0 K", "program": "dft", "known_error": "In our tests of r²SCAN on nine mostly stiff crystals without moments, the gap's dE/d ln V was on average 1.0 eV from the measured one and its dE/dP 7 meV per GPa, though a soft crystal's error per GPa can be many times that."}, "notes": ["Its molecules, chains or layers are only weakly bound to one another, so the modulus, and any slope per GPa, is rough.", "The remaining notes are on the crystal's structure and ground state.", "The gap in r²SCAN+rVV10 is typically 20 to 30% too narrow, by our tests."], "structure": {"cell": {"a": 8.076, "b": 9.593, "c": 9.591, "alpha": 117.82, "beta": 93.9, "gamma": 100.11}, "sites": [["Rb", "2i", 0.2097, 0.0616, 0.3178], ["H", "2i", 0.0003, 0.435, 0.8111], ["H", "2i", 0.0033, 0.3975, 0.5342], ["H", "2i", 0.0884, 0.8215, 0.4259], ["H", "2i", 0.1575, 0.1378, 0.989], ["H", "2i", 0.1721, 0.6961, 0.035], ["H", "2i", 0.2489, 0.8461, 0.5466], ["H", "2i", 0.2647, 0.6681, 0.3225], ["H", "2i", 0.2763, 0.5329, 0.4896], ["H", "2i", 0.2813, 0.4715, 0.9642], ["H", "2i", 0.3397, 0.0866, 0.7716], ["H", "2i", 0.4196, 0.8125, 0.9961], ["H", "2i", 0.5089, 0.6954, 0.7262], ["H", "2i", 0.4758, 0.4037, 0.074], ["C", "2i", 0.0067, 0.7501, 0.8951], ["C", "2i", 0.114, 0.4691, 0.627], ["C", "2i", 0.118, 0.4958, 0.7938], ["C", "2i", 0.1561, 0.6809, 0.9142], ["C", "2i", 0.2385, 0.2538, 0.753], ["C", "2i", 0.2575, 0.5415, 0.6036], ["C", "2i", 0.2686, 0.4364, 0.8371], ["C", "2i", 0.3091, 0.914, 0.8752], ["C", "2i", 0.3257, 0.7643, 0.8872], ["C", "2i", 0.3937, 0.6365, 0.7487], ["C", "2i", 0.4381, 0.5216, 0.8118], ["C", "2i", 0.4708, 0.5962, 0.3025], ["O", "2i", 0.0418, 0.2462, 0.2258], ["O", "2i", 0.0659, 0.1937, 0.9756], ["O", "2i", 0.1133, 0.1582, 0.6525], ["O", "2i", 0.21, 0.823, 0.4375], ["O", "2i", 0.2709, 0.0242, 0.9972], ["O", "2i", 0.3105, 0.5754, 0.2417], ["O", "2i", 0.3385, 0.9238, 0.7517], ["O", "2i", 0.362, 0.2094, 0.8059], ["O", "2i", 0.4641, 0.3, 0.5611]], "relaxed_in": "r²SCAN+rVV10", "starting_structure": "a measured one from the Crystallography Open Database"}, "values": {"gap_slope_with_pressure_meV_per_GPa": -73.2, "gap_slope_with_log_volume_eV": 1.51, "least_direct_gap_slope_with_log_volume_eV": 1.38, "hydrostatic_bulk_modulus_GPa": 20.7}, "ground_state": {"method": "r²SCAN+rVV10", "program": "dft", "energy_above_hull_meV_per_atom": 152, "band_gap_eV": 4.47, "magnetic_order": "none"}, "notes_on_the_results": {"notes": ["With 2% less and more volume (steps of 0.02 in ln V), and the shape and atoms relaxed, the pressure changes by +0.45 and −0.38 GPa, which is a bulk modulus of 20.7 GPa. Each 1% of volume changes a by 0.51%, b by 0.10% and c by 0.27%, and the angles too.", "The r²SCAN+rVV10 gap changes by −31 meV when squeezed and by +29 meV when stretched, so dE/d ln V is 1.51 eV and dE/dP is −73.2 meV per GPa.", "The least direct gap changes by −28 meV when squeezed and by +27 meV when stretched, so its dE/d ln V is 1.38 eV and its dE/dP is −66.9 meV per GPa."]}, "run_times": {"this_property": ["r²SCAN+rVV10 relaxation in a fixed cell, 9 runs (70 atoms, 64 k-points): from 28 s (1 step) to 2.6 min (11 steps) on 16 vCPUs (AMD EPYC), summing to 16 min.", "r²SCAN+rVV10 single point with band energies, 3 runs (70 atoms, 18 k-points): from 26 s (bands at 67 k-points) to 29 s (bands at 66 k-points) on 16 vCPUs (AMD EPYC), summing to 81 s.", "Together these used 4.6 vCPU-hours."]}}